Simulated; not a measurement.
{"formula": "BiInO3", "space_group": "R3c", "property": "Seebeck coefficient against doping and temperature", "of": {"carriers": "holes"}, "method": {"name": "Boltzmann equation at a constant relaxation time, on r²SCAN's bands with spin–orbit coupling", "program": "The DFT code and BoltzTraP2 26.3.1", "known_error": "In our only tests with gaps over 1 eV in r²SCAN, on three oxides and TiCoSb, whose gaps reach 2.2 eV, it fell short of all 14 measured coefficients, typically by a third."}, "notes": ["BoltzTraP2 interpolated the bands from 200 k-points that symmetry leaves distinct, and misses further points near the edges by about 1 meV.", "Each mass is that of one parabolic band with as many holes and the same conductivity or Seebeck coefficient.", "The values without an axis are for grains of all orientations side by side.", "While one sign of carrier conducts, the coefficient depends on how the relaxation time changes with energy, and not on its length. The second set of values has scattering in proportion to the density of states, which in doped crystals missed measurements by more, nearly always falling short, and sometimes had the wrong sign.", "Doping only moves the Fermi level in the static crystal's bands, which is crude at 10²¹ per cm³. Phonon drag and polarons are left out, and whether the crystal can be so doped or so heated isn't calculated.", "The remaining notes are on the crystal's structure and ground state.", "With spin–orbit coupling a gap in r²SCAN is usually too narrow, so it needn't be nearer the real one than the gap without."], "caution": "Some of these results are doubtful; see the notes after them.", "structure": {"cell": {"a": 5.862, "c": 14.612}, "sites": [["Bi", "6a", 0, 0, 0], ["In", "6a", 0, 0, 0.2165], ["O", "18b", 0.0931, 0.3679, 0.2753]], "relaxed_in": "r²SCAN", "starting_structure": "a calculated one from the Alexandria database"}, "values": {"net_doping_per_cm3": [1e+18, 1e+19, 1e+20, 1e+21], "seebeck_coefficient_microvolt_per_K": {"300 K": [779, 580, 382, 187], "600 K": [837, 638, 440, 242], "900 K": [862, 664, 465, 266]}, "seebeck_coefficient_with_scattering_by_density_of_states_microvolt_per_K": {"300 K": [745, 547, 349, 156], "600 K": [820, 622, 423, 228], "900 K": [899, 701, 503, 311]}, "seebeck_coefficient_by_axis_microvolt_per_K": {"a": {"300 K": [782, 584, 386, 191], "600 K": [842, 644, 445, 247], "900 K": [866, 668, 470, 270]}, "c": {"300 K": [771, 573, 374, 176], "600 K": [824, 626, 428, 229], "900 K": [851, 653, 454, 255]}}, "conductivity_over_relaxation_time_1e18_per_ohm_m_s": {"300 K": [0.0094, 0.094, 0.94, 9.1], "600 K": [0.0073, 0.072, 0.72, 6.9], "900 K": [0.0055, 0.055, 0.55, 5.3]}, "conductivity_over_relaxation_time_by_axis_1e18_per_ohm_m_s": {"a": {"300 K": [0.0096, 0.096, 0.96, 9.4], "600 K": [0.0077, 0.077, 0.77, 7.4], "900 K": [0.006, 0.06, 0.6, 5.8]}, "c": {"300 K": [0.0089, 0.089, 0.89, 8.6], "600 K": [0.0063, 0.063, 0.63, 5.9], "900 K": [0.0046, 0.046, 0.45, 4.3]}}, "fermi_level_below_the_valence_band_top_eV": {"300 K": [-0.18, -0.12, -0.06, 0.01], "600 K": [-0.4, -0.29, -0.17, -0.04], "900 K": [-0.65, -0.47, -0.29, -0.11]}, "conductivity_mass_in_electron_masses": {"300 K": [3.0, 3.0, 3.0, 3.1], "600 K": [3.9, 3.9, 3.9, 4.1], "900 K": [5.1, 5.1, 5.1, 5.3]}, "seebeck_mass_in_electron_masses": {"300 K": [9.1, 9.1, 9.0, 8.5], "600 K": [7.1, 7.1, 7.1, 6.8], "900 K": [5.8, 5.8, 5.8, 5.6]}, "highest_power_factor_over_relaxation_time_1e10_W_per_m_K2_s": {"300 K": 32, "600 K": 41, "900 K": 38}, "doping_at_that_power_factor_per_cm3": {"300 K": 1e+21, "600 K": 1e+21, "900 K": 1e+21}, "seebeck_coefficient_at_that_power_factor_microvolt_per_K": {"300 K": 187, "600 K": 242, "900 K": 266}, "gap_of_these_bands_eV": 3.11}, "ground_state": {"method": "r²SCAN", "program": "dft", "energy_above_hull_meV_per_atom": 31, "magnetic_order": "none"}, "notes_on_the_results": {"notes": ["The bands have a gap of 3.11 eV, against a gap of 3.54 eV without spin–orbit coupling.", "Within 0.3 eV of their top, the valence bands have maxima at a point near k = (0.08, 0.18, 1.37) (one valley, in one spin–orbit branch) and at a point near k = (0.13, 0.13, 1.5) (one valley, shared by 3 bands of one spin). Here k is in the reciprocal axes of the conventional cell. Valleys with a barrier of under 15 meV between them count as one. Where the coupling parts the spins, a valley that is named for a point may lie beside it.", "The highest power factor is sought among the dopings of 10¹⁷ to 10²¹ per cm³ that give the coefficient the carriers' own sign, and leave the Fermi level within 0.5 eV of the gap. At 300, 600 and 900 K it is still rising at one of those limits.", "The remaining notes are on the crystal's structure and ground state.", "Without spin–orbit coupling, a wide gap in r²SCAN of an oxide of Bi is typically within about 10% of the measured edge of absorption."]}, "run_times": {"this_property": ["r²SCAN+SOC single point with band energies, 2 runs (10 atoms, 4×4×4 k-mesh): 7 s (bands at 40 k-points) and 37 s (bands at 195 k-points) on 16 vCPUs (AMD EPYC).", "r²SCAN+SOC single point with band energies (10 atoms, 4×4×4 k-mesh, bands at 5 k-points): 17 s on 4 vCPUs (AMD EPYC).", "BoltzTraP2, band interpolation and Boltzmann transport (10 atoms, 16 bands, 200 irreducible k-points): 8 s on 4 vCPUs (AMD EPYC).", "BoltzTraP2, band interpolation and search for valleys (10 atoms, 16 bands, 200 irreducible k-points): 4 s on 4 vCPUs (AMD EPYC).", "Together these used 14 vCPU-minutes."]}}